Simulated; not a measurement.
{"formula": "Mg5CdS6", "space_group": "C2/m", "property": "point defect", "of": {"defect": "S on Cd's site"}, "method": {"name": "r²SCAN supercell at one k-point, searched from several starting structures in PBEsol, corrected for its size, and set against HSE06's band edges", "program": "VASP 6.6.1, with our DFT code for the band edges and the permittivity, and pydefect 0.10.1 for the correction", "known_error": "This sort of defect wasn't checked systematically, but donors' levels deeper than 0.1 eV were 0.4 eV from measured ones on average, and anion vacancies' 0.6 eV; formation energies were 0.5 eV off for Schottky and Frenkel pairs, nearly all in halides, and a like calculation of neutral oxygen vacancies was 0.8 eV off."}, "notes": ["Charges from +4 to −2 were calculated, in a supercell of 48 atoms whose images lie 9.8 Å apart. There, at one mean-value k-point, away from Γ, VASP relaxed 27 defect structures with PBEsol, and then, with r²SCAN, the best at each charge that the defect held. A relaxation stops, often at its first step in the second functional, once it is predicted to gain under 4 meV more in the first or 8 meV in the second, and that gain is counted. One that runs out of steps may have up to 50 meV left. The size correction (after Kumagai and Oba) uses a static permittivity of 16.6 to 16.9 by axis.", "The remaining notes are on the crystal's structure and ground state.", "The gap in r²SCAN is typically 20 to 30% too narrow, by our tests."], "caution": "Some of these results are doubtful; see the notes after them.", "structure": {"cell": {"a": 6.436, "b": 11.143, "c": 6.434, "beta": 109.52}, "sites": [["Mg", "2a", 0, 0, 0], ["Mg", "4g", 0, 0.3349, 0], ["Mg", "4h", 0, 0.1674, 0.5], ["Cd", "2d", 0, 0.5, 0.5], ["S", "4i", 0.244, 0, 0.7561], ["S", "8j", 0.2448, 0.1704, 0.2466]], "relaxed_in": "r²SCAN", "starting_structure": "a calculated one from the Alexandria database"}, "values": {"host_band_gap_eV": 3.06, "stable_charges": [2, 1, 0, -2], "further_charges_may_be_stable": true, "transition_levels": [{"charges": "+2/+1", "above_valence_band_eV": 0.68, "below_conduction_band_eV": 2.38}, {"charges": "+1/0", "above_valence_band_eV": 1.24, "below_conduction_band_eV": 1.82}, {"charges": "0/-2", "above_valence_band_eV": 1.34, "below_conduction_band_eV": 1.73}], "formation_energy_with_fermi_level_at_valence_band_top_eV": {"+2": 0.35, "+1": 1.03, "0": 2.27, "-2": 4.95}, "formation_energy_with_fermi_level_in_mid_gap_eV": 1.88, "growth_for_these_energies": {"favours_the_defect": "most", "chemical_potentials_from_elements_at_0_K_eV": {"S": 0.0, "Cd": -1.62}, "in_equilibrium_with": ["the phases into which the crystal would decompose, in its place", "elemental S", "solid CdS from the Materials Project"]}, "opposite_growth": {"chemical_potentials_from_elements_at_0_K_eV": {"S": -1.62, "Cd": 0.0}, "in_equilibrium_with": ["the phases into which the crystal would decompose, in its place", "elemental Cd", "solid CdS from the Materials Project"], "adds_to_formation_energy_eV": 3.24}, "unpaired_electrons": {"+2": 0, "+1": 1, "0": 0, "-2": 0}}, "ground_state": {"method": "r²SCAN", "program": "our DFT code", "energy_above_hull_meV_per_atom": 26, "magnetic_order": "none"}, "notes_on_the_results": {"notes": ["Aligned by the mean electrostatic potential, HSE06's valence-band top lies 0.42 eV below r²SCAN's, and its conduction-band bottom 0.03 eV above r²SCAN's, whose gap is 2.62 eV with the supercell's settings. Unless it is said below, a deep level stays put while those edges move, so its depth changes by that edge's shift.", "The level (0/−2) takes more than one electron at once, but there the charge −1 lies 0.04 eV higher with its hole self-trapped (and its self-interaction taken out), so near that a negative U isn't shown.", "At a charge of +2, it has 6 S at 2.42 to 2.50 Å, where Cd had 6 S at 2.68 Å. At a charge of +1, with one unpaired electron and 50% of the atoms' spin on one S, it has 4 S at 2.09 to 2.84 Å, where Cd had 6 S at 2.68 Å (of which 2 S are now 2.98 Å away), and lies 0.4 Å off the site. At a charge of 0, it has 2 S at 2.11 Å, where Cd had 6 S at 2.68 Å (of which 4 S are now 3.02 Å away), and lies 0.5 Å off the site. At a charge of −2, it has 1 S at 2.01 Å and 2 Mg at 2.44 Å, where Cd had 6 S at 2.68 Å (of which 5 S are now 3.06 to 4.51 Å away), and lies 1.8 Å off the site, and one S atom has moved 0.9 Å away from the defect's site.", "These energies put the crystal 26 meV per atom above its competing phases of other formulas, which is within the functional's error, so it is taken as level with them, which narrows the chemical potentials' range or fixes them.", "The following capture's numbers are only for information, and aren't settled, since one of its two states is never stable. At a charge of −1 the defect can capture an electron from the conduction-band bottom, which frees 1.77 eV. The atoms then move, by 2.2 amu^½ Å in mass-weighted distance, and give 0.65 eV to phonons, so the emission peaks at 1.12 eV. Of that relaxation, 0.24 eV is the correction for the cell's size, mostly for the ions' polarisation beyond it. The motion and its forces are only those within the cell. By the forces that set off that motion, the phonons' mean energy is 35 meV, and so the Huang–Rhys factor is 18. That makes the band 0.36 eV wide at half its height in the cold, and 0.46 eV at 300 K. The two states' parabolas cross 0.48 eV up, which is the classical barrier to capture without light. Any error in HSE06's gap passes into these energies. This capture is at the level (−1/−2), 1.29 eV above the valence-band top and 1.77 eV below the conduction-band bottom. That isn't among the levels above, since the state at a charge of −1 misses being stable by 0.04 eV where it comes nearest. In that state the hole traps itself. 38% of its orbital is on one S, with 42% in all on three more S nearby. The first S's bond to S, of 2.01 Å, hardly changes.", "With the Fermi level at the valence-band top, the formation energy is 3.65 eV at a charge of −1. By these runs that charge is never stable.", "With the Fermi level less than 0.59 eV below the conduction-band bottom its energy is below zero, so it would form until it had pushed the Fermi level back.", "Only the nearest neighbours are listed, so longer bonds may be left out. HSE06 often makes so wide a gap too narrow, by a few tenths of an eV or, in the widest, by over 2 eV, so levels may lie further from one edge or both than is given, and one just inside the true gap may be missed. The edges' error also passes into the formation energies of charged states, and of those with a shallow or localised carrier."]}, "run_times": {"this_property": ["Our DFT code, r²SCAN single point (12 atoms, 36 k-points): 10 s on 4 vCPUs (AMD EPYC).", "Our DFT code, HSE06 single point with band energies (12 atoms, 36 k-points, bands at 3 k-points): 44 s on 16 vCPUs (AMD EPYC).", "Our DFT code, r²SCAN single point with band energies (12 atoms, 100 k-points, bands at 4 k-points): 17 s on 4 vCPUs (AMD EPYC).", "Our DFT code, r²SCAN DFPT Γ-point phonons, permittivity and Born charges with their ground state (12 atoms, 80 k-points, further k-points of its own for the field's response): 46 s on 16 vCPUs (AMD EPYC).", "pydefect, finite-size charge corrections, 30 runs: 2 to 3 s each on 4 vCPUs (AMD EPYC), summing to 73 s.", "Its runs, timed or not, include those on the perfect crystal, and any on an element, but not those behind its hull of competing phases."]}}